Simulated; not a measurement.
{"formula": "VP2O7", "space_group": "Fdd2", "property": "piezoelectric response", "method": {"name": "r²SCAN+U (U = 1 eV on V), from the Berry phases and stresses of strained cells, the Born charges and the vibrations at Γ, at 0 K, with those charges from Berry phases, and with the electronic permittivity in HSE06, in its magnetic order", "program": "dft", "known_error": "In our tests of r²SCAN on three crystals like wurtzite, d₃₃ was 2 to 20% from the measured one, and a soft crystal's coefficients, or those whose electrons' and atoms' parts largely cancel, can be much further off; none of those tests was on a magnet."}, "notes": ["Perturbation theory here doesn't take r²SCAN with spin, so the electronic permittivity, on which k² and g rest in part, is HSE06's. In our tests HSE06's electronic permittivity was 5% below the measured one in MnO, and 7 to 25% below PBEsol+U's in four oxides.", "The coefficients are the independent ones of one domain, in Voigt's notation, with x along a and y in the plane of a and b. e is for a held strain, and d for a free crystal. Both change sign in the inverted crystal.", "The remaining notes are on the crystal's structure and ground state.", "r²SCAN+U can choose the wrong magnetic order, or give one to a crystal that really has none.", "A U can give moments to a compound with one d electron that really has none, as it does the metal SrVO₃, and VO₂, whose ions really pair."], "caution": "The crystal's structure or ground state is in some doubt; see the notes after the results.", "values": {"largest_longitudinal_e_C_per_m2": 0.5, "largest_longitudinal_d_pC_per_N": 8.3, "largest_shear_d_pC_per_N": 7.8, "size_of_hydrostatic_d_pC_per_N": 7.7, "largest_longitudinal_g_mV_m_per_N": 178, "largest_thickness_coupling_k2_percent": 9.3, "largest_shear_thickness_coupling_k2_percent": 6.2, "largest_clamped_film_e31f_C_per_m2": 0.23, "largest_harvesting_figure_GPa": 1.2, "e_C_per_m2": {"e15": 0.01, "e24": -0.15, "e31": 0.14, "e32": -0.29, "e33": -0.5}, "d_pC_per_N": {"d15": 0.2, "d24": -5.7, "d31": 1.7, "d32": -1.1, "d33": -8.3}, "elastic_constants_GPa": {"C11": 144, "C12": 42.3, "C13": 7.9, "C22": 159, "C23": 21.6, "C33": 59.3, "C44": 27.1, "C55": 39.9, "C66": 46.4}}, "structure": {"cell": {"a": 15.522, "b": 15.589, "c": 4.246}, "sites": [["V", "8a", 0, 0, 0], ["P", "16b", 0.0448, 0.2055, 0.2258], ["O", "8a", 0, 0, 0.6271], ["O", "16b", 0.029, 0.1222, 0.07], ["O", "16b", 0.0292, 0.2816, 0.9807], ["O", "16b", 0.1201, 0.4721, 0.6254]], "relaxed_in": "r²SCAN+U (U = 1 eV on V)", "starting_structure": "a calculated one from the Open Quantum Materials Database"}, "ground_state": {"method": "r²SCAN+U", "program": "dft", "energy_above_hull_meV_per_atom": 28, "magnetic_order": "antiferromagnetic"}, "notes_on_the_results": {"notes": ["The longitudinal e is largest in size along c, at −0.50 C/m². Of that, +0.07 comes from the electrons with the atoms held, and −0.57 from the atoms' shifts, which follow the vibration at 997 cm⁻¹ (77% O and 23% V, by kinetic energy).", "A plate's most nearly longitudinal thickness vibration has a coupling k² of up to 9.3%, with the plate's normal along c. Along it, the static permittivity with the cell held is 4.7, and the stiffness against stretching is 59 GPa. A shear thickness vibration's k² is up to 6.2%, with the normal along (x, y, z) = (0.47, 0.00, 0.88). Its motion is along (x, y, z) = (−0.66, 0.00, 0.75), with an e of 0.33 C/m² in size and a stiffness at zero field of 38.8 GPa. The static permittivity along that normal is 4.9.", "In a film that its substrate holds in the plane, the transverse coefficient e₃₁,f, which is the charge on its faces for a stretch in the plane, is up to 0.23 C/m² in size, with the film's normal along (x, y, z) = (0.79, 0.00, 0.62). With that normal, e₃₁,f is −0.23 C/m² for a stretch along (x, y, z) = (−0.62, 0.00, 0.79), against −0.17 for one across that. Of the −0.23, +0.28 comes from the electrons with the atoms held, and −0.51 from the atoms' shifts, to which the vibration at 997 cm⁻¹ (77% O and 23% V, by kinetic energy) gives −0.28. The harvesting figure e₃₁,f²/ε is up to 1.2 GPa, with the normal along (x, y, z) = (0.79, 0.00, 0.62), where the film's relative permittivity is 5.2.", "In size, the largest longitudinal d is 8.3 pC/N, along c. The largest voltage coefficient g of a plate with electrodes on its faces, which is d over the free crystal's permittivity, both along its normal, is 178 mV m/N, along c. The largest shear coefficient of any cut is 7.8 pC/N in size, with the field along (x, y, z) = (0.57, 0.00, 0.82), and the shear in a plane that contains the field. The hydrostatic coefficient, which is the polarisation that an equal pressure on all sides gives, is 7.7 pC/N in size. For a field along the polar axis, in whichever sense gives the larger result, the least of the three principal strain coefficients is −1.7 pC/N.", "For comparison, the crystal was relaxed again and calculated wholly in PBEsol, with a U of 2.4 eV on V. Its volume there is 1.0% larger. Its gap on the k-mesh is then 2.50 eV. That gives a largest longitudinal e of 0.50 C/m² and d of 9.8 pC/N. That relaxation, and any run in PBEsol with phonons or Berry phases, count in this record's times, but not in its values.", "The remaining notes are on the crystal's structure and ground state.", "The crystal lies 28 meV per atom above another structure of this formula, one from Alexandria in space group P-1."]}, "run_times": {"this_property": ["r²SCAN+U finite-difference Γ-point phonons with their ground state (20 atoms, 81 k-points, spin-polarised): 9.7 min on 16 vCPUs (AMD EPYC).", "r²SCAN+U single point with Berry-phase polarisation, 38 runs (20 atoms, spin-polarised): from 22 s (6×6×6 k-mesh) to 3.7 min (7×7×7 k-mesh) on 16 vCPUs, summing to 40 min.", "HSE06 single point (20 atoms, 24 k-points, spin-polarised): 2.2 min on 16 vCPUs (AMD EPYC).", "HSE06 DFPT permittivity and Born charges with their ground state (20 atoms, 24 k-points, further k-points of its own for the field's response, spin-polarised): 5.0 min on 32 vCPUs (Intel Xeon).", "PBEsol+U single point, 4 runs (20 atoms, spin-polarised): from 10 s (24 k-points, light settings) to 25 s (48 k-points) on 4 vCPUs (AMD EPYC), summing to 70 s.", "PBEsol+U single point (20 atoms, 160 k-points, spin-polarised): 22 s on 16 vCPUs (AMD EPYC).", "PBEsol+U search for the lowest filling of the orbitals, 2 runs (20 atoms, 24 k-points, spin-polarised, light settings): 13 to 18 s each on 4 vCPUs (AMD EPYC).", "PBEsol+U relaxation (20 atoms, 48 k-points, spin-polarised, 8 steps): 18 s on 16 vCPUs (Intel Xeon).", "PBEsol+U single point with band energies, 2 runs (20 atoms, 160 k-points, spin-polarised): 23 s (bands at 20 k-points) and 33 s (bands at 60 k-points) on 16 vCPUs (AMD EPYC).", "PBEsol+U DFPT Γ-point phonons, permittivity and Born charges with their ground state (20 atoms, 81 k-points, further k-points of its own for the field's response, spin-polarised): 1.8 min on 16 vCPUs (AMD EPYC).", "PBEsol+U single point with Berry-phase polarisation, 7 runs (20 atoms, 6×6×6 k-mesh, spin-polarised): 14 to 28 s each on 16 vCPUs (AMD EPYC), summing to 2.4 min.", "Together these used 18 vCPU-hours."]}}